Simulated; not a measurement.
{"formula": "CsTl2SF", "space_group": "P2_1/m", "property": "refractive index and optical absorption", "method": {"name": "r²SCAN+rVV10 by independent particles, moved to HSE06's gap, without excitons, local fields, phonons or spin–orbit coupling", "program": "dft", "known_error": "In our tests on 54 crystals with direct gaps over 1.2 eV, it missed the refractive index measured below the gap by 3% on average, while Abbe numbers were about a quarter too high, and absorption near the edge was often only half the measured."}, "notes": ["If p, d or f levels of Tl form a band edge, spin–orbit coupling mixes them, which can shrink the spread between polarisations.", "The onsets share the error of HSE06's gap. In our tests on 150 semiconductors to which it gave 1 to 4 eV, HSE06 missed the measured gap by 0.3 eV on average, and was up to about 1 eV too narrow in ionic ones.", "In our tests on five halides of Tl or Pb, HSE06's gap with the coupling was 0.4 to 1.0 eV narrower than the measured one.", "Coordinates of k are in the reciprocal axes of the conventional cell.", "The remaining notes are on the crystal's structure and ground state.", "Without spin–orbit coupling, the gap in r²SCAN+rVV10 of a halide of Tl or Pb is typically about 10% too narrow.", "With spin–orbit coupling a gap in r²SCAN+rVV10 is usually too narrow, so it needn't be nearer the real one than the gap without."], "caution": "Some of these results are doubtful; see the notes after them.", "structure": {"cell": {"a": 8.064, "b": 4.101, "c": 9.296, "beta": 101.24}, "sites": [["Cs", "2e", 0.0383, 0.25, 0.3069], ["Tl", "2e", 0.5446, 0.25, 0.3481], ["Tl", "2e", 0.6942, 0.25, 0.9545], ["S", "2e", 0.3361, 0.25, 0.8357], ["F", "2e", 0.8091, 0.25, 0.5044]], "relaxed_in": "r²SCAN+rVV10", "starting_structure": "a calculated one from the Alexandria database"}, "values": {"refractive_index_at_long_wavelengths": 2.45, "electronic_permittivity": 6.0, "refractive_index_at_589_nm": 2.87, "refractive_index_at_589_nm_by_polarisation": {"at 23° from a": 2.37, "along b": 3.0, "at 12° from c": 3.18}, "birefringence_at_long_wavelengths": 0.384, "birefringence_at_589_nm": 0.815, "abbe_number": null, "onset_of_direct_absorption_at_1_per_μm_eV": 1.97, "onset_above_band_gap_eV": 0.45, "onset_of_direct_absorption_at_10_per_μm_eV": 2.58, "direct_absorption_at_589_nm_per_μm": 2.1, "efficiency_of_an_ideal_solar_cell_0.5_μm_thick_by_direct_absorption_percent": 16.2}, "ground_state": {"method": "r²SCAN+rVV10", "program": "dft", "energy_above_hull_meV_per_atom": 58, "magnetic_order": "none"}, "notes_on_the_results": {"notes": ["Every transition is moved up by 0.24 eV, which makes the least direct gap 1.95 eV, as in HSE06. The band gap in HSE06 is 1.52 eV, and without phonons nothing is absorbed between the two.", "The transition across r²SCAN+rVV10's least direct gap, at the zone-boundary point k = (0.5, 0, −0.5), is allowed: its Kane energy 2|p|²/m is 1.59 eV, as a mean over polarisations.", "Some polarisation reaches 1 per μm at 1.95 eV, and at 2.53 eV all of them do, a spread of 0.58 eV. The first polarisation lies at 3° from c and the last along b, 90° apart.", "Up to 9 eV, the mean ε₂, smoothed by 0.1 eV, has 5 peaks, of which the lowest in energy and the most prominent are 4.4 at 2.7 eV, 8.3 at 3.8 eV, 8.4 at 4.5 eV and 5.2 at 5.7 eV.", "Light of 589 nm lies above the direct gap, so the index there is the real part of a complex one, which we haven't tested and which can change fast with the wavelength. The mean index rises by 0.6427 from 656 to 486 nm, for an Abbe number of 2.9, which doesn't count, since the crystal absorbs at or near those wavelengths.", "Sunlight (AM1.5G) offers 28.3 mA/cm² above the band gap of 1.52 eV, of which a film 500 nm thick on a mirror, with no reflection at its front, absorbs 14.6 by direct transitions. With only the radiative loss of a perfect absorber with that gap, a film's efficiency would be 16.2%. With so indirect a gap a real film also absorbs with a phonon's help, as silicon does, and could be far more efficient.", "Spin–orbit coupling, which is left out, narrows the least direct gap by 0.20 eV, and may move the onsets by as much. The absorption at 589 nm could then be much stronger.", "The remaining notes are on the crystal's structure and ground state.", "The crystal's strongest bonds, judged by their lengths, formed layers before its relaxation, and now form a three-dimensional network."]}, "run_times": {"this_property": ["HSE06 single point with band energies (10 atoms, 70 k-points, bands at 6 k-points): 24 s on 16 vCPUs (Intel Xeon).", "r²SCAN+rVV10 single point with independent-particle optics (10 atoms, 60 k-points, 30-point k-mesh for the optics, 102 bands, k·p interpolation between the k-points): 70 s on 4 vCPUs (Intel Xeon).", "r²SCAN+rVV10 single point with independent-particle optics (10 atoms, 60 k-points, 1 k-point for the optics, 20 empty bands): 41 s on 4 vCPUs (Intel Xeon).", "Together these used 14 vCPU-minutes."]}}